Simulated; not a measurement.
{"formula": "TaW8Mo3", "space_group": "C2/m", "property": "surface energy and work function", "of": {"face": "(1 0 0)", "terminations": ["half a plane of TaMo, with WMo at 0.75 Å beneath it as cut", "half a plane of TaMo, with WMo at 0.75 Å beneath it as cut"]}, "method": {"name": "r²SCAN on a slab", "program": "dft", "known_error": "In our r²SCAN tests, work functions were 0.2 eV too low on average and up to 0.7 (37 faces of 16 crystals), and five elements' mean surface energies within 21% of measurement; compounds' are untested."}, "notes": ["The surface stress is rough: in our test on one face of a metal, it went from 0.8 to 1.9 N/m with the mesh and the thickness.", "The cut leaves half of one plane on each side, and a face that ends in a whole plane can have very different values.", "The cut breaks 32.8 W–Mo (2.73 to 3.18 Å), 14.0 W–W (2.74 to 3.22 Å), 11.7 Ta–W (2.76 to 3.16 Å), 4.7 Ta–Mo (3.18 Å) and 2.3 Mo–Mo (2.74 Å) bonds per nm², for the two new faces together.", "The slab's two sides end in the same planes, but their atoms may lie differently, so its energy and stress are their means, and any pair of numbers has one for each.", "The slab is bare and stoichiometric. A learned potential (PET-OMat) chose its cut and starting positions, from which r²SCAN relaxed it, with its middle held. A reconstruction may have been missed, and no other thickness was tried.", "The values leave out spin–orbit coupling."], "values": {"mean_surface_energy_J_per_m2": 3.78, "work_function_eV": [3.82, 3.83], "mean_tensile_surface_stress_averaged_over_directions_N_per_m": 3.6, "outer_atoms_move_out_from_slab_middle_A": [{"Ta": -0.12, "Mo": -0.21}, {"Ta": -0.11, "Mo": -0.23}]}, "structure": {"cell": {"a": 9.526, "b": 4.487, "c": 9.526, "beta": 109.47}, "sites": [["Ta", "2a", 0, 0, 0], ["W", "4i", 0.0829, 0, 0.7476], ["W", "4i", 0.1667, 0, 0.5009], ["W", "4i", 0.2513, 0, 0.2525], ["W", "4i", 0.3313, 0, 0.0002], ["Mo", "2d", 0, 0.5, 0.5], ["Mo", "4i", 0.4163, 0, 0.7489]], "relaxed_in": "r²SCAN", "starting_structure": "a calculated one from the Alexandria database", "slab": {"atoms": 72, "thickness_A": 13.5, "surface_cell": {"a": 4.49, "b": 19.05, "gamma": 90.0}}}, "ground_state": {"method": "r²SCAN", "program": "dft", "energy_above_hull_meV_per_atom": 21, "magnetic_order": "none"}, "notes_on_the_results": {"notes": ["Another cut of this face gives 3.76 J/m², as the mean of its two sides."]}, "run_times": {"this_property": ["The learned potential PET-OMat, first guess at the structure, which DFT may not use (12 atoms): 13 s on 4 vCPUs (Intel Xeon).", "The learned potential PET-OMat, screening and relaxations of candidate slabs, 3 runs (at most 112 atoms): from 59 s (1 face) to 3.1 min (17 faces) on 16 vCPUs (AMD EPYC), summing to 5.5 min.", "r²SCAN relaxation in a fixed cell, 2 runs (24 atoms, 81 k-points, cell with vacuum, 6 steps): 43 to 80 s each on 16 vCPUs.", "r²SCAN relaxation in a fixed cell (36 atoms, 36 k-points, cell with vacuum, 7 steps): 7 s on one H100 GPU.", "r²SCAN single point, 5 runs: from 38 s (12 atoms, 1,352 k-points) to 93 s (36 atoms, 78 k-points, cell with vacuum) on 16 vCPUs, summing to 6.0 min.", "r²SCAN relaxation in a fixed cell, 4 runs (cell with vacuum): from 81 s (36 atoms, 36 k-points, 8 steps) to 12 min (72 atoms, 20 k-points, 12 steps) on 16 vCPUs, summing to 28 min.", "r²SCAN single point, 8 runs: from 46 s (24 atoms, 546 k-points) to 8.7 min (72 atoms, 42 k-points, cell with vacuum) on 16 vCPUs, summing to 23 min.", "Together these used 17 vCPU-hours and 7 s of an H100.", "These runs were for 7 cuts of its faces together."]}}